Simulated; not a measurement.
{"formula": "Nd2Ti2O5S2", "space_group": "I4/mmm", "property": "Seebeck coefficient against doping and temperature", "of": {"carriers": "holes"}, "method": {"name": "Boltzmann equation at a constant relaxation time, on HSE06's bands without spin–orbit coupling, as our own script fitted them to its levels and r²SCAN's", "program": "Our DFT code and BoltzTraP2 26.3.1", "known_error": "In our only tests with gaps over 1 eV in r²SCAN, on three oxides and TiCoSb, whose gaps reach 2.2 eV, it fell short of all 14 measured coefficients, typically by a third. Those tests were with spin–orbit coupling. Our checks add no k-points between the lines that a note describes, so a value can occasionally be off by several times what they show, above all where many bands cross near an edge, as in a supercell."}, "notes": ["Each mass is that of one parabolic band with as many holes and the same conductivity or Seebeck coefficient.", "While one sign of carrier conducts, the coefficient depends on how the relaxation time changes with energy, and not on its length. The second set of values has scattering in proportion to the density of states, which in doped crystals missed measurements by more, nearly always falling short, and sometimes had the wrong sign.", "Doping only moves the Fermi level in the static crystal's bands, which is crude at 10²¹ per cm³. Phonon drag and polarons are left out, and whether the crystal can be so doped or so heated isn't calculated.", "The remaining notes are on the crystal's structure and ground state.", "Nd is calculated as trivalent, with its 4f electrons held in the core, so their moment and levels are left out. Its PAW file is pslibrary's, regenerated with an added f projector that was set by agreement with VASP.", "The gap in r²SCAN is typically 20 to 30% too narrow, by our tests."], "caution": "Some of these results are doubtful; see the notes after them.", "structure": {"cell": {"a": 3.847, "c": 23.306}, "sites": [["Nd", "4e", 0, 0, 0.3349], ["Ti", "4e", 0, 0, 0.0769], ["O", "2a", 0, 0, 0], ["O", "8g", 0, 0.5, 0.0958], ["S", "4e", 0, 0, 0.2032]], "relaxed_in": "r²SCAN", "starting_structure": "a measured one from the Crystallography Open Database"}, "values": {"net_doping_per_cm3": [1e+18, 1e+19, 1e+20, 1e+21], "seebeck_coefficient_microvolt_per_K": {"300 K": [558, 360, 164, 40], "600 K": [630, 432, 237, 92], "900 K": [688, 490, 295, 132]}, "seebeck_coefficient_with_scattering_by_density_of_states_microvolt_per_K": {"300 K": [550, 352, 154, -45], "600 K": [598, 400, 200, 14], "900 K": [636, 438, 240, 64]}, "seebeck_coefficient_by_axis_microvolt_per_K": {"a": {"300 K": [558, 360, 163, 36], "600 K": [629, 431, 235, 90], "900 K": [687, 488, 294, 132]}, "c": {"300 K": [null, null, null, null], "600 K": [null, null, null, null], "900 K": [null, null, null, null]}}, "conductivity_over_relaxation_time_1e18_per_ohm_m_s": {"300 K": [0.042, 0.42, 4.1, 28], "600 K": [0.037, 0.37, 3.6, 26], "900 K": [0.032, 0.31, 3.1, 24]}, "conductivity_over_relaxation_time_by_axis_1e18_per_ohm_m_s": {"a": {"300 K": [0.063, 0.63, 6.2, 40], "600 K": [0.056, 0.56, 5.4, 38], "900 K": [0.047, 0.47, 4.5, 35]}, "c": {"300 K": [null, null, null, null], "600 K": [null, null, null, null], "900 K": [null, null, null, null]}}, "undoped_seebeck_coefficient_microvolt_per_K": {"900 K": 47}, "undoped_seebeck_coefficient_with_scattering_by_density_of_states_microvolt_per_K": {"900 K": -57}, "undoped_seebeck_coefficient_by_axis_microvolt_per_K": {"a": {"900 K": null}, "c": {"900 K": null}}, "undoped_conductivity_over_relaxation_time_1e18_per_ohm_m_s": {"900 K": 4.1e-05}, "undoped_conductivity_over_relaxation_time_by_axis_1e18_per_ohm_m_s": {"a": {"900 K": 6.1e-05}, "c": {"900 K": null}}, "undoped_carriers_of_each_sign_per_cm3": {"900 K": 670000000000000.0}, "fermi_level_below_the_valence_band_top_eV": {"300 K": [-0.12, -0.05, 0.02, 0.2], "600 K": [-0.27, -0.15, -0.02, 0.17], "900 K": [-0.46, -0.28, -0.09, 0.14]}, "conductivity_mass_in_electron_masses": {"300 K": [0.67, 0.67, 0.68, 1.0], "600 K": [0.75, 0.75, 0.77, 1.1], "900 K": [0.89, 0.89, 0.92, 1.2]}, "seebeck_mass_in_electron_masses": {"300 K": [1.7, 1.6, 1.5, 1.4], "600 K": [1.4, 1.4, 1.4, 1.6], "900 K": [1.5, 1.5, 1.5, 1.7]}, "highest_power_factor_over_relaxation_time_1e10_W_per_m_K2_s": {"300 K": 11, "600 K": 24, "900 K": 42}, "doping_at_that_power_factor_per_cm3": {"300 K": 9e+19, "600 K": 3e+20, "900 K": 1e+21}, "seebeck_coefficient_at_that_power_factor_microvolt_per_K": {"300 K": 170, "600 K": 159, "900 K": 132}, "gap_of_these_bands_eV": 2.03}, "ground_state": {"method": "r²SCAN", "program": "our DFT code", "energy_above_hull_meV_per_atom": 0, "magnetic_order_without_4f_moments": "none"}, "notes_on_the_results": {"notes": ["The bands are r²SCAN's, corrected by a fit to HSE06's own levels at 58 k-points. Near the edges the fit misses a point that is left out of it by about 2 meV, on average.", "The bands have a gap of 2.03 eV, against a gap of 1.20 eV in r²SCAN. The 4f electrons of Nd are held in the core. That leaves out their moments, which would scatter the carriers, and their levels, which may lie in the gap and trap them.", "Within 0.3 eV of their top, the valence bands have maxima at the zone-boundary point k = (0, 0, 1) (one valley, shared by 2 bands), at a point near k = (0.08, 0.08, 0) (4 valleys, 0.19 eV lower) and at a point near k = (0.08, 0, 0.12) (4 valleys, 0.23 eV lower). Here k is in the reciprocal axes of the conventional cell. Valleys with a barrier of under 15 meV between them count as one. Where two bands cross, the interpolation can make the crossing look like a valley.", "These bands leave out spin–orbit coupling, which our DFT code can't give with the PAW files that we made to hold 4f in the core. It would change the coefficient wherever it splits or moves a band's edge, and may well split the holes', which several bands share. In VASP's r²SCAN, the bands have a gap of 1.12 eV with it, and a gap of 1.20 eV without.", "The sums count the calculated bands' states within 1.2 eV of the band edges, with BoltzTraP2's limit on the Fermi function's argument (fd._FD_XMAX) set to 60. For the second set, our script finds the mean squared velocity at each energy in bins of 0.005 meV, on up to eight randomly shifted k-meshes.", "BoltzTraP2 interpolated the bands from 418 k-points that symmetry leaves distinct, and misses further points near the edges by about 1 meV. The crystal's lattice planes lie up to 11.7 Å apart, so each k-point near a band edge was put on a line of 16 across the zone, at right angles to those planes. As a check, the sums were repeated with lines of half as many, and with a Fourier series that is smoother from one line to the next, each time with other random shifts. That changes the given tables of Seebeck coefficients and conductivities by 5% or less, with a coefficient's size taken as at least 86 μV/K and at most 500. Any that it changes by over 5%, or doesn't give, is null, as is an axis's coefficient wherever its conductivity is. So is any mass or power factor that rests on one, or itself changes by over 10%, or whose best doping isn't settled. The values along an axis are null wherever it conducts under 2% as well as the best, since the fit's errors of a few meV can exceed the bands' own dispersion along it.", "The undoped values hang on the gap, and the coefficient above all on the assumption that electrons and holes have the same relaxation time. At 900 K the two sets disagree even in its sign, so the bands alone don't settle it. At 900 K they hold only for a perfect crystal, since a real one's defects can outnumber so few carriers. At 300 and 600 K so few carriers cross the gap that they aren't given.", "The values without an axis are for grains of all orientations side by side. It can conduct under 5% as well along c as it does at best, so the coefficient there is of little use.", "The highest power factor is sought among the dopings of 10¹⁷ to 10²¹ per cm³ that give the coefficient the carriers' own sign, and leave the Fermi level within 0.5 eV of the gap. At 900 K it is still rising at one of those limits."]}, "run_times": {"this_property": ["Our DFT code, r²SCAN single point with band energies, 5 runs (11 atoms, 49 k-points): from 7 s (bands at 10 k-points) to 11 s (bands at 51 k-points) on 4 vCPUs (AMD EPYC), summing to 46 s.", "Gaussian-process model of a hybrid's correction to the bands, 3 runs: 1 to 2 s each on 4 vCPUs, summing to 4 s.", "Our DFT code, HSE06 single point with band energies, 2 runs (11 atoms, 49 k-points, light settings): 3.0 min (bands at 20 k-points) and 3.9 min (bands at 28 k-points) on 16 vCPUs (AMD EPYC).", "Our DFT code, r²SCAN single point with band energies, 2 runs (11 atoms, 49 k-points): 12 s (bands at 147 k-points) and 17 s (bands at 148 k-points) on 16 vCPUs (Intel Xeon).", "BoltzTraP2, band interpolation and Boltzmann transport, 3 runs (11 atoms, 9 bands): from 12 s (225 irreducible k-points) to 19 s (418 irreducible k-points) on 4 vCPUs (AMD EPYC), summing to 49 s.", "BoltzTraP2, band interpolation and search for valleys (11 atoms, 9 bands, 129 irreducible k-points): 4 s on 4 vCPUs (AMD EPYC).", "Together these used 2.1 vCPU-hours."]}}